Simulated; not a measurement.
{"series": "Exchange of X in IrX3 with NH3, in the gas", "what_changes": "the ligand X", "about": "These values are gathered from the members' own records, and the series may have further members that aren't given here. A pair of members is compared in the methods that have both. The methods disagree on it if two put it in opposite orders, each by more than any stated margin, and it's otherwise too close to tell if one is within that margin. Signs are counted likewise. A percentage is null where the mean size is within the margin. Agreement between methods doesn't show that they're right.", "quantities": [{"quantity": "the reaction's enthalpy at 298 K, in kJ/mol", "methods_and_checks": ["Single points, in Gaussian bases, on PBE0-D3(BJ) structures, with shared vibrational and spin–orbit terms. CCSD(T) is in a triple-zeta basis, with MP2's correction to quadruple zeta. A member may never have been made. The check that follows covers only the members that are marked as within it. On 30 measured exchange enthalpies (nearly all the mean, per ligand, of replacing all of a centre's halides, methyls or hydrides with HF or water), ωB97M-V is off by a mean of 5 kJ/mol (11%), and passes the marks that were set beforehand."], "members": [{"member": "IrF3 (X = F)", "note": "In ωB97M-V the triplet of IrF2(NH2) is only 16 kJ/mol higher, which is too little to be sure of its spin. The DFT code warned of IrF3 in CCSD(T) (reference not lowest), so that method's value is less sure.", "ωB97M-V": -67.3, "PBE0-D3(BJ)": -77.1, "r²SCAN-D4": -63.3, "ωB97M(2)": -86.6, "CCSD(T)": -91.2}, {"member": "IrCl3 (X = Cl)", "note": "The DFT code warned of IrCl3 in CCSD(T) (reference not lowest), so that method's value is less sure. Its own record has more doubts.", "ωB97M-V": -6.6, "PBE0-D3(BJ)": -4.4, "r²SCAN-D4": 3.1, "ωB97M(2)": -21.2, "CCSD(T)": -20.3}, {"member": "IrBr3 (X = Br)", "note": "In ωB97M-V the singlet of IrBr3 is only 19 kJ/mol higher, which is too little to be sure of its spin. The DFT code warned of IrBr3 in CCSD(T) (reference not lowest), so that method's value is less sure. Its own record has more doubts.", "ωB97M-V": 16.4, "PBE0-D3(BJ)": 22.1, "r²SCAN-D4": 28.1, "ωB97M(2)": 8.2, "CCSD(T)": 7.5}, {"member": "IrI3 (X = I)", "note": "The methods disagree on the spin of IrI3: the singlet is lower in ωB97M(2). Every value is for the triplet. The DFT code warned of IrI3 in CCSD(T) (reference not lowest), so that method's value is less sure. Its own record has more doubts.", "ωB97M-V": 41.1, "PBE0-D3(BJ)": 52.4, "r²SCAN-D4": 57.7, "ωB97M(2)": 41.5, "CCSD(T)": 40.2}, {"member": "Ir(acac)3 (X = acac, acetylacetonato)", "ωB97M-V": 140.4, "PBE0-D3(BJ)": 131.3, "r²SCAN-D4": 134.5, "ωB97M(2)": 145.6}], "agreement": {"margin": 4.0, "all methods": {"on_each_member's_sign": {"agree": 4, "disagree": 0, "too_close_to_tell": 1}, "on_each_pair's_order": {"agree": 10, "disagree": 0}}, "PBE0-D3(BJ) against ωB97M-V": {"on_each_member's_sign": {"agree": 5, "disagree": 0}, "on_each_pair's_order": {"agree": 10, "disagree": 0}, "mean_difference": 0.06, "mean_absolute_difference_as_percent_of_the_mean_size": 14.0, "mean_absolute_difference_in_changes_between_members_as_percent_of_their_mean_size": 12.3}, "r²SCAN-D4 against ωB97M-V": {"on_each_member's_sign": {"agree": 4, "disagree": 0, "too_close_to_tell": 1}, "on_each_pair's_order": {"agree": 10, "disagree": 0}, "mean_difference": 7.22, "mean_absolute_difference_as_percent_of_the_mean_size": 17.6, "mean_absolute_difference_in_changes_between_members_as_percent_of_their_mean_size": 11.4}, "ωB97M(2) against ωB97M-V": {"on_each_member's_sign": {"agree": 5, "disagree": 0}, "on_each_pair's_order": {"agree": 10, "disagree": 0}, "mean_difference": -7.3, "mean_absolute_difference_as_percent_of_the_mean_size": 17.5, "mean_absolute_difference_in_changes_between_members_as_percent_of_their_mean_size": 13.8}, "CCSD(T) against ωB97M-V": {"on_each_member's_sign": {"agree": 4, "disagree": 0}, "on_each_pair's_order": {"agree": 6, "disagree": 0}, "mean_difference": -11.9, "mean_absolute_difference_as_percent_of_the_mean_size": 36.1, "mean_absolute_difference_in_changes_between_members_as_percent_of_their_mean_size": 21.2}}}, {"quantity": "the saddle point's enthalpy over the separate reactants at 298 K, in kJ/mol", "methods_and_checks": ["Single points, in Gaussian bases, on PBE0-D3(BJ) structures, with shared vibrational and spin–orbit terms. CCSD(T) is in a triple-zeta basis, with MP2's correction to quadruple zeta. A member may never have been made. The check that follows covers only the members that are marked as within it. A check on 9 measured activation energies (of β-hydride elimination from alkyls of B, Al and Ga, and of the decay of SiH4, Si2H6 and GeH4) missed its marks, as only 5 gave a saddle in PBE0. With ωB97M-V added for such saddles, 9 of the same cases give one, and ωB97M-V is off by a mean of 10 kJ/mol (6.3%), and most on Si2H6, whose saddle lies under its products. Its changes between like molecules are 83% off, and too few are clear for a verdict. Any complex of the two reactants isn't calculated here. Where a Lewis acid meets a base such as NH3 or H2O, the barrier from their complex can be higher by 100 kJ/mol or more."], "members": [{"member": "IrCl3 (X = Cl)", "note": "The saddle is a triplet, and leads to products of that spin or to their complex. Reaching the singlet product needs a change of spin, and a saddle in that spin may lie lower. The DFT code warned of IrCl3 in CCSD(T) (reference not lowest), so that method's value is less sure. CCSD(T) is unsure for the saddle, whose T1 diagnostic is 0.056.", "ωB97M-V": 2.8, "PBE0-D3(BJ)": 4.0, "r²SCAN-D4": 4.0, "ωB97M(2)": 0.8, "CCSD(T)": 8.8}, {"member": "IrBr3 (X = Br)", "note": "The saddle is a triplet, and leads to products of that spin or to their complex. Reaching the singlet product needs a change of spin, and a saddle in that spin may lie lower. In ωB97M-V the singlet of IrBr3 is only 19 kJ/mol higher, which is too little to be sure of its spin. The DFT code warned of IrBr3 in CCSD(T) (reference not lowest), so that method's value is less sure. The DFT code warned of the saddle in CCSD(T) (large singles), so that method's value is less sure.", "ωB97M-V": 21.2, "PBE0-D3(BJ)": 23.6, "r²SCAN-D4": 24.4, "ωB97M(2)": 22.1, "CCSD(T)": 26.9}, {"member": "IrI3 (X = I)", "note": "The saddle is a triplet, and leads to products of that spin or to their complex. Reaching the singlet product needs a change of spin, and a saddle in that spin may lie lower. The methods disagree on the spin of IrI3: the singlet is lower in ωB97M(2). Every value is for the triplet. The DFT code warned of IrI3 in CCSD(T) (reference not lowest), so that method's value is less sure. The DFT code warned of the saddle in CCSD(T) (large singles), so that method's value is less sure.", "ωB97M-V": 46.9, "PBE0-D3(BJ)": 49.0, "r²SCAN-D4": 51.1, "ωB97M(2)": 51.2, "CCSD(T)": 55.5}], "agreement": {"margin": 4.0, "all methods": {"on_each_member's_sign": {"agree": 2, "disagree": 0, "too_close_to_tell": 1}, "on_each_pair's_order": {"agree": 3, "disagree": 0}}, "PBE0-D3(BJ) against ωB97M-V": {"on_each_member's_sign": {"agree": 2, "disagree": 0, "too_close_to_tell": 1}, "on_each_pair's_order": {"agree": 3, "disagree": 0}, "mean_difference": 1.9, "mean_absolute_difference_as_percent_of_the_mean_size": 8.0, "mean_absolute_difference_in_changes_between_members_as_percent_of_their_mean_size": 2.7}, "r²SCAN-D4 against ωB97M-V": {"on_each_member's_sign": {"agree": 2, "disagree": 0, "too_close_to_tell": 1}, "on_each_pair's_order": {"agree": 3, "disagree": 0}, "mean_difference": 2.87, "mean_absolute_difference_as_percent_of_the_mean_size": 12.1, "mean_absolute_difference_in_changes_between_members_as_percent_of_their_mean_size": 6.8}, "ωB97M(2) against ωB97M-V": {"on_each_member's_sign": {"agree": 2, "disagree": 0, "too_close_to_tell": 1}, "on_each_pair's_order": {"agree": 3, "disagree": 0}, "mean_difference": 1.07, "mean_absolute_difference_as_percent_of_the_mean_size": 10.2, "mean_absolute_difference_in_changes_between_members_as_percent_of_their_mean_size": 14.3}, "CCSD(T) against ωB97M-V": {"on_each_member's_sign": {"agree": 2, "disagree": 0, "too_close_to_tell": 1}, "on_each_pair's_order": {"agree": 3, "disagree": 0}, "mean_difference": 6.77, "mean_absolute_difference_as_percent_of_the_mean_size": 28.6, "mean_absolute_difference_in_changes_between_members_as_percent_of_their_mean_size": 6.6}}}]}